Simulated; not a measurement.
{"formula": "C", "space_group": "Fd-3m", "property": "the volume at which its energy is least, and the bulk modulus", "method": {"name": "AFQMC on the volume, starting from the crystal as relaxed in r²SCAN", "program": "Our DFT code; VASP 6.6.1", "by_quantity": ["bulk modulus: AFQMC, under hydrostatic pressure; in a supercell of 8 atoms, carried to the infinite crystal by the RPA", "volume: AFQMC; in a supercell of 8 atoms, carried to the infinite crystal by the RPA"], "in_general": "Auxiliary-field quantum Monte Carlo (AFQMC), without a constraint, in a supercell of up to 168 electrons, carried to the infinite crystal by Hartree–Fock and the random-phase approximation (RPA). It takes three volumes, without vibrations. For twelve simple crystals its volumes lay 0.9% above the measurements in Goldzak et al. (2022) on average, and r²SCAN's 1.2%. Its bulk moduli missed by 2% (at most 8%), and r²SCAN's by 3%. Our DFT code does the random walk, with harder atomic datasets than a ground state's, at their own cutoff. VASP gives Hartree–Fock and the RPA. Our own scripts choose the supercells, extrapolate in the basis and the k-mesh, and add the parts.", "caveats": ["Our DFT code calculated the energy by auxiliary-field quantum Monte Carlo (AFQMC) at 5.10, 5.64 and 6.23 Å³ per atom, in a supercell of 8 atoms at one k-point, with a basis made from PBEsol's orbitals. VASP carried it to the infinite crystal by the random-phase approximation (RPA) on Hartree–Fock orbitals.", "The errors are judged from the walk's noise, and from our tests on other crystals against measurements and in larger supercells."]}, "notes": ["Our DFT code calculated the energy by auxiliary-field quantum Monte Carlo (AFQMC) at 5.10, 5.64 and 6.23 Å³ per atom, in a supercell of 8 atoms at one k-point, with a basis made from PBEsol's orbitals. VASP carried it to the infinite crystal by the random-phase approximation (RPA) on Hartree–Fock orbitals.", "The errors are judged from the walk's noise, and from our tests on other crystals against measurements and in larger supercells. The curve's shape is r²SCAN's: the volume takes only its slope from AFQMC, and the bulk modulus its curvature too."], "values": {"volume_by_AFQMC_in_Å³_per_atom": 5.63, "correction_by_AFQMC_to_the_volume_in_%": -0.2, "bulk_modulus_by_AFQMC_in_GPa": 453}, "structure": {"origin_choice": 2, "cell": {"a": 3.56}, "sites": [["C", "8a", 0.125, 0.125, 0.125]], "relaxed_in": "r²SCAN", "starting_structure": "a measured one from the Crystallography Open Database"}, "notes_on_the_results": {"notes": ["Volume by AFQMC: 5.63 ± 0.06 Å³ per atom, with the atoms at rest, which is 0.2% smaller than r²SCAN's 5.64. That makes a = 3.559 ± 0.013 Å. The difference is no more than the error, so it doesn't settle which volume is the larger.", "Bulk modulus by AFQMC: 453 ± 28 GPa, at that volume. On the same path r²SCAN gives 449 GPa, at its own volume.", "From the smallest volume to the largest, AFQMC's energy changes by −5 meV per atom, and r²SCAN's by −9. Of AFQMC's, Hartree–Fock gives 26, the RPA's correlation 38 and the walk −69.", "Found in the same way, and set against r²SCAN's, the volume with Hartree–Fock alone is about 1% smaller, and with the RPA on Hartree–Fock orbitals it is about 2% smaller."], "on_the_method": {"uncertainty_of_the_calculation": {"bulk modulus": "28 GPa", "volume": "0.06 Å³ per atom"}}}, "run_times": {"this_calculation": ["Our DFT code, PBEsol ground state (2 atoms, 252 k-points): 1 s on 4 vCPUs (AMD EPYC).", "Our DFT code, r²SCAN relaxation in a fixed cell, 3 runs (2 atoms, 15×15×15 k-mesh, 1 step): 1 to 3 s each on 4 vCPUs (Intel Xeon), summing to 7 s.", "Our DFT code, free-projection AFQMC energy with its PBEsol orbitals, 3 runs (8 atoms, 1 k-point, 32 correlated electrons, 104 orbitals): from 56 s (statistical error of 0.6 meV per atom) to 1.9 min (statistical error of 0.5 meV per atom) on 16 vCPUs, summing to 4.5 min."]}}